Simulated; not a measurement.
{"formula": "Y8IrAu2", "space_group": "C2/m", "property": "magnetic ground state among collinear orders", "method": {"name": "r²SCAN", "program": "dft", "known_error": "On metals with no moment on V to Ni or in an f shell in our tests, it told rightly whether a magnet has a net moment or is an antiferromagnet in 4 of 7, gave moments to 7 of 18 that have no magnetic order, and made weak magnets' moments several times too large. Its competing phases and elements may have used any of our builds. Put on one zero, their energies agreed within 0.13 meV per atom in nine of ten, but about one magnetic run in fifty ended in another state."}, "notes": ["The moments are spins alone, and a site's is that within a sphere whose radius is about 0.4 of its atom's shortest bond.", "A label such as Y1 counts that element's sites, in the structure's order.", "The values with spin–orbit coupling rest on a further run, with no atom moved and the spins started along c. All the others leave it out."], "caution": "Some of these results are doubtful; see the notes after them.", "structure": {"cell": {"a": 17.571, "b": 5.128, "c": 6.804, "beta": 106.33}, "sites": [["Y", "4i", 0.0891, 0, 0.4331], ["Y", "4i", 0.162, 0, 0.9677], ["Y", "4i", 0.2975, 0, 0.6834], ["Y", "4i", 0.4688, 0, 0.2061], ["Ir", "2a", 0, 0, 0], ["Au", "4i", 0.3134, 0, 0.2777]], "relaxed_in": "r²SCAN", "starting_structure": "a calculated one from the Alexandria database"}, "values": {"magnetic_order": "antiferromagnetic", "kind_of_order_is_decided_in_this_method": false, "net_moment_μB_per_formula_unit": 0.0, "site_moments_μB": {"Y1": [0.16, -0.16]}, "with_spin_orbit": {"sizes_of_spin_moments_μB": {"Y": {"from": 0.0, "to": 0.15}}}, "without_it_on_the_same_k_points": {"sizes_of_spin_moments_μB": {"Y": {"from": 0.0, "to": 0.15}}}, "list_of_orders": [{"order": "the ground state's order (spins opposed in all of the Y1–Y1 pairs at 5.13 Å)", "energy_meV_per_magnetic_atom": -3.7}, {"order": "parallel spins (0.1 μB on Y)", "energy_meV_per_magnetic_atom": 0}, {"order": "no moments", "energy_meV_per_magnetic_atom": 12.5}]}, "ground_state": {"method": "r²SCAN", "program": "dft", "energy_above_hull_meV_per_atom": 46}, "notes_on_the_results": {"notes": ["By their coarse meshes of k-points, the list's energies can be several meV off.", "The magnetic order is undecided, since the lowest states are too close to rank with confidence. One of them has a net moment of 1.0 μB per formula unit, and the values are for another. Spins are parallel out to 3.50 Å, and opposed in all of the Y1–Y1 pairs at 5.13 Å and in all at 5.84 Å. The spins form alternating (111) layers, 3.8 Å apart. Only some starts reach its moments, and DFT often gives such a metal moments that the real one lacks, so this one's may not be real.", "This is the lowest state found from 13 collinear starts. The list's distances and energies, per magnetic atom, are from rougher runs with fewer k-points, on the structure relaxed from parallel spins. With the full k-points, and relaxed only where that promised a gain, this state lies 3.0 meV per magnetic atom below parallel spins. Relaxing this order promised next to no gain, so its structure is the one to which the parallel start relaxed. The atoms that count as magnetic here are 1/4 of the Y."]}}